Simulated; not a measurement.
{"formula": "C14H18N3OP", "space_group": "Cmc2_1", "property": "refractive index and optical absorption", "method": {"name": "r²SCAN+rVV10 by independent particles, moved to HSE06's gap, without excitons, local fields, phonons or spin–orbit coupling", "program": "dft", "known_error": "In our tests on three crystals of molecules or rare-gas atoms the refractive index was 6 to 9% too high, partly because their relaxed cells are denser than the measured ones."}, "notes": ["Local fields, which are strong in a molecule or a molecular ion, would lower the index most along its bonds, and can halve the birefringence, though they hardly changed a carbonate's.", "The onsets rest on HSE06's gap, which is too narrow in such crystals, and leave out excitons, which lower a real edge and so take back much of that error, or reverse it. In our two tests, that gap lay 0.3 and 0.4 eV above the measured edge of absorption.", "Coordinates of k are in the reciprocal axes of the conventional cell.", "The remaining notes are on the crystal's structure and ground state.", "In a crystal of molecules, the gap in r²SCAN+rVV10 was typically 35 to 45% narrower than by G₀W₀ in our tests."], "structure": {"cell": {"a": 15.284, "b": 10.666, "c": 8.041}, "sites": [["C", "4a", 0, 0.1215, 0], ["C", "4a", 0, 0.2242, 0.273], ["C", "8b", 0.1565, 0.163, 0.6232], ["C", "8b", 0.1688, 0.4155, 0.0999], ["C", "8b", 0.1853, 0.0575, 0.7094], ["C", "8b", 0.1973, 0.3088, 0.0144], ["C", "8b", 0.2159, 0.2288, 0.5255], ["C", "8b", 0.2286, 0.4821, 0.1972], ["H", "4a", 0, 0.142, 0.8674], ["H", "4a", 0, 0.316, 0.3331], ["H", "8b", 0.0583, 0.0661, 0.03], ["H", "8b", 0.0584, 0.1736, 0.3143], ["H", "8b", 0.0672, 0.47, 0.671], ["H", "8b", 0.0894, 0.1949, 0.634], ["H", "8b", 0.141, 0.0049, 0.7882], ["H", "8b", 0.153, 0.2566, 0.9354], ["H", "8b", 0.1953, 0.3111, 0.4564], ["H", "8b", 0.2073, 0.4348, 0.7629], ["P", "4a", 0, 0.378, 0.0102], ["O", "4a", 0, 0.3668, 0.8254], ["N", "4a", 0, 0.2379, 0.0933], ["N", "8b", 0.0826, 0.4598, 0.0896]], "relaxed_in": "r²SCAN+rVV10", "starting_structure": "a measured one from the Crystallography Open Database"}, "values": {"refractive_index_at_long_wavelengths": 1.76, "electronic_permittivity": 3.08, "refractive_index_at_589_nm": 1.8, "refractive_index_at_589_nm_by_polarisation": {"along a": 1.94, "along b": 1.77, "along c": 1.68}, "birefringence_at_long_wavelengths": 0.22, "birefringence_at_589_nm": 0.257, "abbe_number": 24, "onset_of_direct_absorption_at_1_per_μm_eV": 4.48, "onset_above_band_gap_eV": 0.18, "onset_of_direct_absorption_at_10_per_μm_eV": 4.69, "direct_absorption_at_589_nm_per_μm": 0, "efficiency_of_an_ideal_solar_cell_0.5_μm_thick_by_direct_absorption_percent": 0.0}, "ground_state": {"method": "r²SCAN+rVV10", "program": "dft", "energy_above_hull_meV_per_atom": 137, "magnetic_order": "none"}, "notes_on_the_results": {"notes": ["Every transition is moved up by 0.82 eV, which makes the least direct gap 4.37 eV, as in HSE06. The band gap in HSE06 is 4.29 eV, and without phonons nothing is absorbed between the two.", "The transition across r²SCAN+rVV10's least direct gap, at the zone-boundary point k = (1, 0, 0), is weak: its Kane energy 2|p|²/m is 0.13 eV, as a mean over polarisations (0.39 along a, 0.00 along b and 0.00 along c). That is summed over the 2 transitions within about 0.03 eV of the lowest. The first transition at that point whose mean Kane energy is 1 eV or more lies 0.50 eV higher.", "Some polarisation reaches 1 per μm at 4.44 eV, and at 4.60 eV all of them do, a spread of 0.16 eV. By axis, it is first reached at 4.44 eV along a, 4.46 eV along b and 4.60 eV along c.", "Up to 11 eV, the mean ε₂, smoothed by 0.1 eV, has peaks of 3.6 at 5.0 eV and 5.2 at 6.1 eV."]}, "run_times": {"this_property": ["HSE06 single point with band energies (74 atoms, 8 k-points, bands at 3 k-points): 34 s on 16 vCPUs (Intel Xeon).", "r²SCAN+rVV10 single point with independent-particle optics (74 atoms, 36 k-points, 267 bands, k·p interpolation between the k-points): 54 s on 16 vCPUs (Intel Xeon).", "r²SCAN+rVV10 single point with independent-particle optics (74 atoms, 36 k-points, 1 k-point for the optics, 108 empty bands): 56 s on 16 vCPUs (Intel Xeon).", "Together these used 38 vCPU-minutes."]}}